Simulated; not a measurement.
{"formula": "EuNi12B6", "space_group": "R-3m", "property": "electric field gradients and quadrupole couplings", "method": {"name": "r²SCAN", "program": "our DFT code", "known_error": "In our tests on 74 crystals, none a known magnet or with a U, 83 quadrupole couplings lay typically 10% from the measured ones, but small ones can be far off, and in four salts with nearly degenerate d orbitals Fe's Mössbauer splittings were mostly 1.6 to 3 times too large."}, "notes": ["The gradients are for atoms at rest. Vzz is the tensor's principal value of largest size. A coupling is the size of eQVzz/h, for the isotope's tabulated quadrupole moment Q (Stone, IAEA, INDC(NDS)-0833, 2021). A site's number counts its element's sites in the structure's order.", "Spin–orbit coupling is left out, which can move the gradients at and beside Eu. In our tests it moved some heavy elements' by next to nothing, and Bi's in Bi₂Se₃ by over half.", "We haven't compared a gradient at Eu with measurement, so the known error doesn't cover it.", "The gradients are those of the magnetic state, whose order, uneven filling of the orbitals or slight distortion can give a site a gradient or an asymmetry that the structure's symmetry forbids. Where it makes a site's atoms differ, the largest is given. An NQR line leaves out the hyperfine field of that order, which would split it.", "The remaining notes are on the crystal's structure and ground state.", "r²SCAN puts Eu's filled 4f levels too high, which narrows the gap of a compound of divalent Eu or closes it, and its volume can be 5% too small. It also binds trivalent Eu too weakly, by about 0.6 eV for each Eu atom beyond its usual error, in our test against measurement.", "r²SCAN can choose the wrong magnetic order in a metal."], "caution": "Some of these results are doubtful; see the notes after them.", "values": {"sites": {"Eu": {"Vzz_1e21_V_per_m2": -2.8, "asymmetry": 0.0, "isotope": "151Eu", "quadrupole_coupling_size_MHz": 61.1, "highest_NQR_line_MHz": 18.3}, "Ni1": {"Vzz_1e21_V_per_m2": 2.29, "asymmetry": 0.53, "isotope": "61Ni", "quadrupole_coupling_size_MHz": 8.98, "highest_NQR_line_MHz": 4.69}, "Ni2": {"Vzz_1e21_V_per_m2": -2.78, "asymmetry": 0.88, "isotope": "61Ni", "quadrupole_coupling_size_MHz": 10.9, "highest_NQR_line_MHz": 6.1}, "B": {"Vzz_1e21_V_per_m2": 0.6, "asymmetry": 0.33, "Vzz_axis": "at 79° to its shortest bond (to Ni)", "isotope": "11B", "quadrupole_coupling_size_MHz": 0.584, "highest_NQR_line_MHz": 0.297}}}, "structure": {"cell": {"a": 9.476, "c": 7.351}, "sites": [["Eu", "3a", 0, 0, 0], ["Ni", "18g", 0.3684, 0, 0.5], ["Ni", "18h", 0.0902, 0.9098, 0.3685], ["B", "18h", 0.1428, 0.8572, 0.624]], "relaxed_in": "r²SCAN", "starting_structure": "a measured one from the Crystallography Open Database"}, "ground_state": {"method": "r²SCAN", "program": "our DFT code", "energy_above_hull_meV_per_atom": 0, "magnetic_order": "antiferromagnetic", "kind_of_order_is_decided_in_this_method": false}, "notes_on_the_results": {"notes": ["By Löwdin's projections, B's p orbital along the axis of Vzz holds 0.91 electrons, and the two across it 0.95 each on average. These counts move charge from anions to cations, so they compare only between sites with like neighbours, and to about 0.03 electron. In our tests an imbalance of under 0.2 electron followed the gradient poorly.", "The gradient at Ni1 and Ni2 is less sure than the known error says. In our repeats of gradients over 0.3 × 10²¹ V/m² that passed our other checks, our DFT code's and VASP's sizes differed by over a quarter at 17 of 48 sites of Ni and 12 of 44 of Ir, against 4% of all others.", "At Eu, Ni1 and Ni2, a coarser mesh of k-points may change the gradient by up to a quarter, or by 0.04 × 10²¹ V/m² where it is small.", "Where the asymmetry is near 1, Vzz's sign and axis say little.", "The remaining notes are on the crystal's structure and ground state.", "Learned potentials relaxed some other structures of this formula and put them higher, and DFT didn't calculate them, so one may still be lower.", "The magnetic order is undecided, since the lowest states are too close to rank with confidence."]}, "run_times": {"this_property": ["Our DFT code, r²SCAN single point with electric field gradients, 2 runs (38 atoms, spin-polarised): 98 s (175 k-points) and 1.8 min (7×7×7 k-mesh) on 16 vCPUs (AMD EPYC).", "Our DFT code, r²SCAN single point (38 atoms, 320 k-points, spin-polarised): 2.2 min on 16 vCPUs (AMD EPYC).", "Together these used 91 vCPU-minutes."]}}